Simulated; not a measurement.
{"formula": "BaYAgSe3", "space_group": "Cmcm", "property": "point defect", "of": {"defect": "Zr on Y's site"}, "method": {"name": "r²SCAN+rVV10 supercell at one k-point, searched from several starting structures in PBEsol, corrected for its size, and set against HSE06's band edges", "program": "VASP 6.6.1, with our DFT code for the band edges and the permittivity, and pydefect 0.10.1 for the correction", "known_error": "Twenty donors' levels were 0.15 eV from measured ones on average, but the seven deeper than 0.1 eV were 0.4 off and the worst 1.4; formation energies were 0.5 eV off for Schottky and Frenkel pairs, nearly all in halides, and a like calculation of neutral oxygen vacancies was 0.8 eV off."}, "notes": ["Charges from +1 to −1 were calculated, in a supercell of 48 atoms whose images lie 9.5 Å apart. There, at one mean-value k-point, away from Γ, VASP relaxed nine defect structures with PBEsol, and then, with r²SCAN+rVV10, the best at each charge that the defect held. A relaxation stops, often at its first step in the second functional, once it is predicted to gain under 4 meV more in the first or 8 meV in the second, and that gain is counted. One that runs out of steps may have up to 50 meV left. The size correction (after Kumagai and Oba) uses a static permittivity of 12.8 to 16.5 by axis.", "Where Zr has a partly filled d or f shell, its levels are less sure, since r²SCAN misplaces such a shell.", "Only the nearest neighbours are listed, so longer bonds may be left out.", "The remaining notes are on the crystal's structure and ground state.", "r²SCAN+rVV10 puts Cu's and Ag's filled d levels too high, so such a compound's gap is typically 0.6 to 1.1 eV too narrow, and can close."], "structure": {"cell": {"a": 4.253, "b": 14.098, "c": 10.678}, "sites": [["Ag", "4c", 0, 0.4682, 0.25], ["Ba", "4c", 0, 0.7503, 0.25], ["Y", "4a", 0, 0, 0], ["Se", "4c", 0, 0.0787, 0.25], ["Se", "8f", 0, 0.3629, 0.0494]], "relaxed_in": "r²SCAN+rVV10", "starting_structure": "a measured one from the Crystallography Open Database"}, "values": {"host_band_gap_eV": 2.07, "stable_charges": [1, 0], "further_charges_may_be_stable": true, "transition_levels": [{"charges": "+1/0", "above_valence_band_eV": 1.42, "below_conduction_band_eV": 0.66, "kind": "electron localised at the defect"}], "formation_energy_with_fermi_level_at_valence_band_top_eV": {"+1": -0.31, "0": 1.11, "-1": 3.48}, "formation_energy_with_fermi_level_in_mid_gap_eV": 0.73, "growth_for_these_energies": {"favours_the_defect": "most", "chemical_potentials_from_elements_at_0_K_eV": {"Zr": -3.54, "Y": -4.62}, "in_equilibrium_with": ["elemental Ag", "solid BaZrSe₃ from the Materials Project"]}, "unpaired_electrons": {"+1": 0, "0": 1}, "capture_of_a_carrier": {"charge_before": 0, "captures": "hole", "zero_phonon_line_eV": 1.42, "relaxation_energy_eV": 0.33, "mean_phonon_energy_meV": 18, "huang_rhys_factor": 18.0, "classical_barrier_to_nonradiative_capture_eV": 0.88, "emission_peak_if_radiative_eV": 1.08, "emission_width_at_300_K_eV": 0.32}}, "ground_state": {"method": "r²SCAN+rVV10", "program": "our DFT code", "energy_above_hull_meV_per_atom": 0, "magnetic_order": "none"}, "notes_on_the_results": {"notes": ["Aligned by the mean electrostatic potential, HSE06's valence-band top lies 0.32 eV below r²SCAN+rVV10's, and its conduction-band bottom 0.15 eV above r²SCAN+rVV10's, whose gap is 1.60 eV with the supercell's settings. Unless it is said below, a deep level stays put while those edges move, so its depth changes by that edge's shift.", "At the level (+1/0) the electron is localised on a single Zr (one with 6 Se neighbours). Its energy is taken from the orbital that it fills, in the distorted cell with that orbital empty, since r²SCAN would spread it out, and moves with the conduction-band bottom from r²SCAN to HSE06. It isn't known whether the defect can turn negative, since no starting structure put a second electron into the first one's distortion.", "At a charge of +1, it has 6 Se at 2.77 Å and 4 Ag at 3.44 Å, where Y had 6 Se at 2.89 to 2.92 Å and 4 Ag at 3.44 Å. At a charge of 0 the defect has the localised electron. 72% of its orbital is on one Zr. The Zr's 6 bonds to Se, of 2.77 Å, lengthen by between 0.01 and 0.08 Å.", "At a charge of 0 the defect can capture a hole from the valence-band top, which frees 1.42 eV. The atoms then move, by 2.7 amu^½ Å in mass-weighted distance, and give 0.33 eV to phonons, so the emission peaks at 1.08 eV. Of that relaxation, 0.15 eV is the correction for the cell's size, mostly for the ions' polarisation beyond it. The motion and its forces are only those within the cell. By the forces that set off that motion, the phonons' mean energy is 18 meV, and so the Huang–Rhys factor is 18. That makes the band 0.18 eV wide at half its height in the cold, and 0.32 eV at 300 K. The two states' parabolas cross 0.88 eV up, which is the classical barrier to capture without light. Any error in HSE06's gap passes into these energies. Stiff modes rule the phonons' mean energy, so the Huang–Rhys factor is a lower bound. In our tests in GaN, this method's emission peaks were 0.15 to 0.9 eV too low.", "With the Fermi level less than 0.31 eV above the valence-band top its energy is below zero, so it would form until it had pushed the Fermi level back."]}, "run_times": {"this_property": ["Our DFT code, r²SCAN single point, 2 runs (12 atoms): 15 s (48 k-points) and 25 s (144 k-points) on 4 vCPUs (AMD EPYC).", "Our DFT code, r²SCAN single point with band energies (12 atoms, 48 k-points, bands at 52 k-points): 10 s on 16 vCPUs (AMD EPYC).", "Our DFT code, r²SCAN single point with band energies, 2 runs (12 atoms): 11 s (48 k-points, bands at 8 k-points) and 13 s (81 k-points, bands at 4 k-points) on 4 vCPUs (AMD EPYC).", "Our DFT code, HSE06 single point (12 atoms, 48 k-points): 1.8 min on 16 vCPUs (AMD EPYC).", "Our DFT code, r²SCAN DFPT Γ-point phonons, permittivity and Born charges with their ground state (12 atoms, 81 k-points, further k-points of its own for the field's response): 76 s on 16 vCPUs (AMD EPYC).", "pydefect, finite-size charge corrections, 15 runs: 2 to 3 s each on 4 vCPUs, summing to 32 s.", "Its runs, timed or not, include those on the perfect crystal, and any on an element, but not those behind its hull of competing phases."]}}